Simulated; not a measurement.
{"material": "Al(001) on N-ended Ta₂N(−12−11) (ε-Fe₂N structure)", "family": "metal films on ceramics with which they would react", "design": {"metal": "Al(001)", "substrate": "Ta2N(-12-11):N"}, "interface": "Al(001) on N-ended Ta₂N(−12−11) (ε-Fe₂N structure)", "metal_structure": "fcc", "model": "A clean film on a clean face, at 0 K. It is strained to a common cell with at least six of its atoms to a layer, and never to a smaller one or a multiple of that, even where the two lattices match, so it usually meets the face at many different sites. The work of adhesion is the work to part them, or twice the metal's surface energy if that is less. The contact angle follows from it by the Young–Dupré equation.", "method": "r²SCAN+rVV10 with PAW at 450 eV, in the DFT code. The learned potential PET-MAD searched for the face's reconstruction and the film's placing, and DFT relaxed the lowest that it found, with the ceramic's lower half held and the film's outer layers rigid. There is no dipole correction. Each material's crystal and surface energy, and an insulator's band edges, were calculated once beforehand, and aren't among this design's timed runs.", "check_against_measurements": {"summary": "This method failed its check. On 45 pairs that would react, changes in the work of adhesion were 1.3 J/m² from those of liquid drops, mostly read at second hand, where 0.45 was allowed and predicting none gives 0.94. Under half of the large changes had the right sign. The drops' works were divided by 0.78, for temperature. A real drop lies on the products of its reaction, while this film lies on the unreacted crystal. The angle was not scored, and the height and any barrier are unchecked.", "properties": {}}, "warnings": ["This face's ending names its highest atoms, or an ionic crystal's highest cation, which needn't make up its whole outer plane."], "caution": "Some of these results are doubtful; see the notes after them.", "work_of_adhesion_J_per_m2": 2.39, "work_to_part_J_per_m2": 2.71, "work_to_part_before_sides_relax_J_per_m2": 3.72, "work_to_part_by_PET_MAD_J_per_m2": 2.57, "given_back_as_sides_relax_J_per_m2": {"film": 0.44, "ceramic": 0.58}, "contact_angle_degrees": 0, "metal_surface_energy_J_per_m2": 1.2, "ceramic_surface_energy_mean_of_both_faces_J_per_m2": 2.78, "first_layer_above_highest_ceramic_atom_angstrom": 0.99, "first_layer_to_nearest_ceramic_atom": {"Al–Ta": {"least_angstrom": 2.69, "mean_angstrom": 2.82, "film_atoms": 13, "film_atoms_near_the_least": 13, "near_means_within_angstrom": 0.35}, "Al–N": {"least_angstrom": 2.0, "mean_angstrom": 2.39, "film_atoms": 13, "film_atoms_near_the_least": 10, "near_means_within_angstrom": 0.35}}, "in_the_top_angstrom_of_a_cell_of_the_bare_face": "3 N and 2 Ta", "area_angstrom2": 102.1, "film_principal_strains": [0.0449, -0.0554], "angle_as_laid_between_film_shortest_in_plane_bond_and_face_shortest_repeat_degrees": 24.0, "k_mesh": [3, 2, 1], "crystals": ["Ta₂N is indexed in P-31m, with a = 5.279 Å, c = 4.921 Å, as DFT relaxed it. It started from the Materials Project's entry mp-1079438, which PET-MAD relaxed first."], "structure_relaxed_by_PET_MAD": {"cell_angstrom": [[-5.792, 7.075, 0.0], [-8.641, -7.075, 0.0], [0.0, 0.0, 26.776]], "elements": ["Ta", "Ta", "Ta", "Ta", "Ta", "Ta", "N", "N", "N", "N", "Ta", "Ta", "Ta", "Ta", "Ta", "Ta", "N", "N", "Ta", "Ta", "Ta", "Ta", "Ta", "Ta", "N", "N", "N", "N", "Ta", "Ta", "Ta", "Ta", "Ta", "Ta", "N", "N", "Ta", "Ta", "Ta", "Ta", "Ta", "Ta", "N", "N", "N", "N", "Ta", "Ta", "Ta", "Ta", "Ta", "Ta", "N", "N", "Ta", "Ta", "Ta", "Ta", "Ta", "Ta", "N", "N", "N", "N", "Ta", "Ta", "Ta", "Ta", "Ta", "Ta", "N", "N", "Al", "Al", "Al", "Al", "Al", "Al", "Al", "Al", "Al", "Al", "Al", "Al", "Al", "Al", "Al", "Al", "Al", "Al", "Al", "Al", "Al", "Al", "Al", "Al", "Al", "Al", "Al", "Al", "Al", "Al", "Al", "Al", "Al", "Al", "Al", "Al", "Al", "Al", "Al", "Al", "Al", "Al", "Al", "Al", "Al", "Al", "Al", "Al", "Al", "Al", "Al", "Al"], "positions_angstrom": [[-5.259, 1.602, 5.676], [-12.475, 1.602, 5.676], [-8.592, -3.21, 5.649], [-7.167, 3.865, 5.649], [-10.634, -0.716, 5.649], [-3.417, -0.716, 5.649], [-8.851, -5.278, 5.5], [-7.426, 1.796, 5.5], [-12.713, -0.562, 5.501], [-5.496, -0.562, 5.501], [-4.311, 4.387, 5.88], [-5.735, -2.687, 5.88], [-2.342, 1.981, 5.88], [-9.558, 1.981, 5.88], [-7.58, -0.298, 5.95], [-6.156, 6.776, 5.95], [-9.099, -1.542, 6.813], [-7.674, 5.533, 6.813], [-10.605, -2.775, 7.81], [-9.181, 4.3, 7.81], [-8.698, -5.167, 7.843], [-7.274, 1.908, 7.843], [-12.574, -0.433, 7.844], [-5.357, -0.433, 7.844], [-4.104, 4.486, 7.971], [-5.528, -2.589, 7.971], [-2.204, 2.166, 7.97], [-9.42, 2.166, 7.97], [-2.381, 0.018, 8.198], [-9.597, 0.018, 8.198], [-6.243, 4.736, 8.197], [-7.668, -2.338, 8.197], [-4.323, 2.368, 8.208], [-11.54, 2.368, 8.208], [-5.792, 1.166, 9.18], [-7.217, -5.908, 9.18], [-7.273, -0.044, 10.194], [-0.048, -0.041, 10.211], [-3.897, 4.674, 10.165], [-5.33, -2.388, 10.153], [-1.968, 2.327, 10.176], [-9.189, 2.324, 10.154], [-2.188, 0.188, 10.366], [-9.409, 0.183, 10.37], [-6.033, 4.896, 10.377], [-7.47, -2.184, 10.363], [-6.266, 2.758, 10.497], [-7.701, -4.319, 10.524], [-4.331, 0.378, 10.498], [-11.55, 0.373, 10.497], [-9.603, -1.956, 10.6], [-8.168, 5.124, 10.575], [-11.062, -3.166, 11.571], [-3.846, -3.147, 11.526], [-3.915, 2.694, 12.459], [-5.312, -4.388, 12.394], [-2.044, 0.316, 12.518], [-9.253, 0.372, 12.528], [-5.85, 5.015, 12.54], [-7.299, -2.035, 12.51], [-6.026, 2.867, 12.602], [-7.454, -4.19, 12.641], [-4.183, 0.577, 12.604], [-11.404, 0.602, 12.604], [-11.559, -1.523, 12.891], [-4.333, -1.555, 12.892], [-9.585, -3.919, 12.995], [-8.141, 3.139, 12.878], [-6.306, 0.762, 12.885], [-13.524, 0.776, 12.903], [-7.813, -0.439, 13.882], [-0.574, -0.476, 13.866], [-15.145, 5.525, 14.602], [-12.625, 3.185, 14.568], [-10.005, 3.43, 14.947], [-13.908, 8.412, 15.04], [-17.503, 3.606, 14.928], [-14.817, 3.078, 15.716], [-11.233, 0.7, 14.716], [-18.501, 0.738, 14.675], [-15.812, 0.84, 15.134], [-19.227, 5.964, 15.026], [-12.049, 5.917, 14.97], [-16.52, -1.782, 14.619], [-20.296, 3.069, 14.691], [-15.83, 8.526, 17.144], [-13.304, 6.911, 17.262], [-10.87, 5.173, 17.227], [-8.492, 3.619, 17.207], [-17.52, 6.475, 17.23], [-15.13, 5.013, 17.316], [-12.566, 3.111, 17.296], [-19.035, 4.254, 17.181], [-16.714, 2.652, 17.374], [-14.115, 0.901, 17.273], [-20.532, 2.062, 17.239], [-18.108, 0.397, 17.302], [-15.676, -1.247, 17.176], [-15.437, 6.68, 19.282], [-12.99, 5.047, 19.282], [-10.543, 3.414, 19.282], [-13.888, 8.856, 19.282], [-16.985, 4.503, 19.282], [-14.538, 2.87, 19.282], [-12.091, 1.238, 19.282], [-18.534, 2.326, 19.282], [-16.087, 0.693, 19.282], [-19.432, 6.135, 19.282], [-11.441, 7.224, 19.282], [-17.635, -1.484, 19.282], [-20.981, 3.959, 19.282], [-15.886, 8.584, 21.276], [-13.439, 6.952, 21.276], [-10.992, 5.319, 21.276], [-8.545, 3.686, 21.276], [-17.434, 6.408, 21.276], [-14.988, 4.775, 21.276], [-12.541, 3.142, 21.276], [-18.983, 4.231, 21.276], [-16.536, 2.598, 21.276], [-14.089, 0.966, 21.276], [-20.532, 2.054, 21.276], [-18.085, 0.421, 21.276], [-15.638, -1.211, 21.276]]}, "structure_relaxed_by_DFT": {"cell_angstrom": [[-5.792, 7.075, 0.0], [-8.641, -7.075, 0.0], [0.0, 0.0, 26.776]], "elements": ["Ta", "Ta", "Ta", "Ta", "Ta", "Ta", "N", "N", "N", "N", "Ta", "Ta", "Ta", "Ta", "Ta", "Ta", "N", "N", "Ta", "Ta", "Ta", "Ta", "Ta", "Ta", "N", "N", "N", "N", "Ta", "Ta", "Ta", "Ta", "Ta", "Ta", "N", "N", "Ta", "Ta", "Ta", "Ta", "Ta", "Ta", "N", "N", "N", "N", "Ta", "Ta", "Ta", "Ta", "Ta", "Ta", "N", "N", "Ta", "Ta", "Ta", "Ta", "Ta", "Ta", "N", "N", "N", "N", "Ta", "Ta", "Ta", "Ta", "Ta", "Ta", "N", "N", "Al", "Al", "Al", "Al", "Al", "Al", "Al", "Al", "Al", "Al", "Al", "Al", "Al", "Al", "Al", "Al", "Al", "Al", "Al", "Al", "Al", "Al", "Al", "Al", "Al", "Al", "Al", "Al", "Al", "Al", "Al", "Al", "Al", "Al", "Al", "Al", "Al", "Al", "Al", "Al", "Al", "Al", "Al", "Al", "Al", "Al", "Al", "Al", "Al", "Al", "Al", "Al"], "positions_angstrom": [[-5.259, 1.602, 5.676], [-12.475, 1.602, 5.676], [-8.592, -3.21, 5.649], [-7.167, 3.865, 5.649], [-10.634, -0.716, 5.649], [-3.417, -0.716, 5.649], [-8.851, -5.278, 5.5], [-7.426, 1.796, 5.5], [-12.713, -0.562, 5.501], [-5.496, -0.562, 5.501], [-4.311, 4.387, 5.88], [-5.735, -2.687, 5.88], [-2.342, 1.981, 5.88], [-9.558, 1.981, 5.88], [-7.58, -0.298, 5.95], [-6.156, 6.776, 5.95], [-9.099, -1.542, 6.813], [-7.674, 5.533, 6.813], [-10.605, -2.775, 7.81], [-9.181, 4.3, 7.81], [-8.698, -5.167, 7.843], [-7.274, 1.908, 7.843], [-12.574, -0.433, 7.844], [-5.357, -0.433, 7.844], [-4.104, 4.486, 7.971], [-5.528, -2.589, 7.971], [-2.204, 2.166, 7.97], [-9.42, 2.166, 7.97], [-2.381, 0.018, 8.198], [-9.597, 0.018, 8.198], [-6.243, 4.736, 8.197], [-7.668, -2.338, 8.197], [-4.323, 2.368, 8.208], [-11.54, 2.368, 8.208], [-5.792, 1.166, 9.18], [-7.217, -5.908, 9.18], [-7.276, -0.039, 10.16], [-0.053, -0.039, 10.191], [-3.888, 4.677, 10.146], [-5.311, -2.379, 10.141], [-1.963, 2.341, 10.156], [-9.18, 2.344, 10.133], [-2.175, 0.188, 10.365], [-9.404, 0.186, 10.354], [-6.04, 4.908, 10.365], [-7.471, -2.17, 10.347], [-6.261, 2.773, 10.496], [-7.691, -4.297, 10.51], [-4.316, 0.388, 10.502], [-11.542, 0.387, 10.5], [-9.611, -1.952, 10.543], [-8.174, 5.126, 10.534], [-11.069, -3.158, 11.533], [-3.843, -3.143, 11.511], [-3.928, 2.684, 12.425], [-5.333, -4.4, 12.348], [-2.021, 0.34, 12.513], [-9.228, 0.398, 12.477], [-5.826, 5.04, 12.502], [-7.272, -2.009, 12.471], [-6.033, 2.908, 12.584], [-7.466, -4.157, 12.612], [-4.149, 0.572, 12.594], [-11.377, 0.586, 12.583], [-11.587, -1.531, 12.839], [-4.384, -1.559, 12.852], [-9.601, -3.94, 12.91], [-8.167, 3.12, 12.836], [-6.304, 0.785, 12.801], [-13.528, 0.797, 12.844], [-7.816, -0.408, 13.861], [-0.559, -0.474, 13.884], [-15.122, 5.5, 14.535], [-12.584, 3.265, 14.526], [-9.99, 3.413, 14.948], [-13.863, 8.42, 15.031], [-17.473, 3.638, 14.9], [-14.791, 2.987, 15.61], [-11.228, 0.681, 14.694], [-18.535, 0.75, 14.648], [-15.89, 0.738, 15.203], [-19.218, 6.002, 15.026], [-12.04, 6.021, 14.938], [-16.528, -1.831, 14.585], [-20.317, 3.1, 14.686], [-15.82, 8.488, 17.092], [-13.343, 6.868, 17.224], [-10.873, 5.17, 17.15], [-8.465, 3.599, 17.157], [-17.484, 6.416, 17.164], [-15.109, 4.917, 17.246], [-12.53, 3.084, 17.21], [-19.047, 4.212, 17.121], [-16.686, 2.609, 17.302], [-14.054, 0.862, 17.203], [-20.495, 1.97, 17.15], [-18.08, 0.354, 17.223], [-15.652, -1.278, 17.156], [-15.42, 6.639, 19.224], [-12.974, 5.006, 19.224], [-10.527, 3.374, 19.224], [-13.872, 8.816, 19.224], [-16.969, 4.462, 19.224], [-14.522, 2.829, 19.224], [-12.075, 1.197, 19.224], [-18.518, 2.285, 19.224], [-16.071, 0.652, 19.224], [-19.416, 6.094, 19.224], [-11.425, 7.183, 19.224], [-17.619, -1.524, 19.224], [-20.964, 3.918, 19.224], [-15.87, 8.544, 21.219], [-13.423, 6.911, 21.219], [-10.976, 5.278, 21.219], [-8.529, 3.646, 21.219], [-17.418, 6.367, 21.219], [-14.971, 4.734, 21.219], [-12.524, 3.101, 21.219], [-18.967, 4.19, 21.219], [-16.52, 2.557, 21.219], [-14.073, 0.925, 21.219], [-20.515, 2.013, 21.219], [-18.068, 0.38, 21.219], [-15.621, -1.252, 21.219]]}, "work_of_adhesion_is_capped": "The calculated work to part is larger than the metal's own work of cohesion, so the work of adhesion is the latter. The work to part is the interface's, and a margin of under about 0.1 J/m² doesn't settle which would break first.", "notes_on_the_results": {"warnings": ["The first layer's atoms have moved sideways against one another by 0.8 Å in rms, so that layer has turned or rearranged under the rest of the film, and the results are for that structure. In PET-MAD this placing takes 2.57 J/m² to part, against a median of 2.53 for all 16.", "The ceramic's top, from which the height is taken, is at its highest N, and 0.24 Å above the bare face's. Of the atoms in its outer 1 Å, 2 of 6 N have risen by 0.22 to 0.24 Å, 4 of 6 Ta have risen by 0.22 to 0.30 Å and 4 of 6 N have sunk by 0.22 to 0.25 Å. The rest have kept their heights within 0.1 Å.", "Relaxed from where they part, the two sides would give 2.85 J/m². The work to part is less, since a side lies lower when it's relaxed as it was first made.", "By PET-MAD's energies of known phases, these two would react, by 0.32 eV an atom. This is their contact before any new phase has grown."]}, "run_times": ["search of a film's placings with PET-MAD (124 atoms): 186 s on 16 vCPUs (AMD EPYC).", "r²SCAN+rVV10 relaxation of a slab, 5 runs (52 to 124 atoms): 35 to 497 s each on 16 vCPUs (AMD EPYC, Intel Xeon)."]}